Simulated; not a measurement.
{"property": "core-level binding energies and their shifts (XPS)", "surface": "bare Ru(0001)", "species": "WF6 (tungsten hexafluoride), adsorbed whole. Its W is bonded to 1 Ru of the surface; 4 of its F are each bonded to 1 Ru of the surface.", "structure_from": "r²SCAN+rVV10 in our DFT code relaxed it, after a search with a learned potential. It's the lowest structure found in which the adsorbate stays whole, and its reactions, which may lead lower, weren't searched for. In that functional it lies at -1.29 eV from the clean slab and the free adsorbate.", "series": ["Core levels after adsorption of compounds of W on bare Ru(0001), changing the ligands", "Core levels after adsorption of the compounds MF6 on bare Ru(0001), changing the central atom M", "Core levels after adsorption of WF6 on the close-packed faces of bare metals, changing the metal", "Core levels after adsorption of WF6 on the metals, nitrides and oxides that meet in selective deposition, changing the surface", "Core levels after adsorption of WF6 on Ru(0001), changing how the surface is ended"], "slab": "The slab was cut from the bulk crystal, with 4 atomic layers. The lowest 2 are held at the bulk's places. Here its cell has 64 Ru, W and 6 F in all, on 1.01 nm², which makes 0.99 of the added species per nm².", "definition": "A binding energy is the energy that takes one electron out of that atom's core shell, with the other electrons relaxed and the nuclei held, as in the main line of an X-ray photoelectron spectrum (XPS). It counts from the Fermi level. For a shift from a gas, the clean face's work function is added. A shift is this line less the other, so that a positive one is a higher binding energy. Its initial-state part is the change in the depth of the shell's Kohn–Sham level without a hole, and its final-state part is the rest, which is negative where the hole is better screened. Satellites, multiplets and vibrations are left out.", "method": "Plane-wave PAW DFT in VASP 6.6.1, in r²SCAN, RPBE and PBEsol, all on that one structure, with a cutoff of 450 eV, real-space projectors, Gaussian smearing of 0.15 eV, a shifted 3×3 mesh, and the Coulomb kernel cut off across the vacuum. The PAW files are Ru, W_sv_GW and F. Each energy is the difference of two self-consistent total energies, with and without the hole (ΔSCF). The hole is spherical and has no spin, and the rest of the core is frozen. The runs have no spin. The electron goes to the Fermi level. Our own classical correction, for a charge and its mirror image with the calculated dipole, takes out the repulsion of the hole's periodic images. Charges are Bader's, from critic2, and count the hole's own. They're only a rough guide to a shift, since a hole makes its atom's basin swell, and the border between two atoms of one element moves easily. So a species' gain of Bader electrons overstates what the hole draws from the slab, most of all where its atom is bonded to the surface. A bond here is a distance within about 0.4 Å of the sum of two covalent radii.", "scale": "The calculation gives only differences, so each functional is made to match one measured line of each element, which no shift depends on: W 4f7/2 at 31.4 eV from the Fermi level in tungsten (as given by the X-Ray Data Booklet); F 1s at 694.31 eV in HF gas (as given by Beach, 1985); Ru 3d5/2 at 280 eV from the Fermi level in ruthenium (as given by the X-Ray Data Booklet).", "known_errors": "Our lab check was on faces of metals, clean and with atoms or small molecules. r²SCAN missed 19 measured shifts of the substrate's own top atoms by 0.07 eV on average, or 20% of their mean size (RPBE by 0.06 eV and PBEsol by 0.06 eV), and by 0.1 at most, and had the right sign in 15 of the 15 of 0.2 eV or more. It missed 34 binding energies by 0.20 eV on average, or 0.05% (RPBE by 0.26 eV and PBEsol by 0.27 eV), and by 0.7 at most. In a change of those from one species or surface to another it missed by 0.29 eV, or 23% of the changes' mean size. That met our own marks. It had no case like this one, with such a species on this sort of substrate, so these values' errors may be larger. A transition metal's own line in a compound is less sure: r²SCAN missed 6 measured shifts of Ti, Cr, Fe and Co between gases by 0.45 eV on average, or 18% (HSE06 by 0.30 eV). The scale of W is set in a metallic crystal, and carries over to other materials less well. On such scales r²SCAN's binding energies of gases were off from measurements by -0.1 to +0.1 eV for Sn, -1.2 to -0.3 eV for Ti, -1.1 to -0.3 eV for Cr, +0.3 to +0.4 eV for Fe and +0.2 to +0.9 eV for Co (at most 0.3%), and no other element was tested. A distance between such a line and another element's has that error too, and shifts between like compounds should be surer. On the molecules by which we chose the PAW files, r²SCAN's shifts differed on average from those of all-electron PySCF, whose whole core relaxes, by 0.07 eV for W (1%; 4 molecules; 0.03 eV in the final-state part alone), 0.03 eV for F (3%; 8 molecules; 0.01 eV in the final-state part alone) and 0.34 eV for Ru (5%; 3 molecules; 0.07 eV in the final-state part alone). In tests on Al, Cu or Ru, a line moved by 0.02 eV on average and 0.07 at most with the holes twice as far apart, at the same coverage (6 holes, in PBEsol); by 0.01 eV on average and 0.02 at most with a finer k-mesh (6 holes, in PBEsol); by 0.04 eV on average and 0.14 at most with a cutoff of 600 eV and exact projectors (6 holes, in r²SCAN). At the top of a tall species the holes' distance moved one by 0.11 eV. No thicker slab of a metal was tested. No shift of a surface species from a free molecule was checked against measurements, and such a one also has the error of the face's vacuum level. The lines are for this coverage, and include the field of the species in the other cells. In three PBEsol tests outside metals, a quarter of the coverage moved a line by 0.14 to 0.37 eV, or 14 to 27% of the species' change to the vacuum level. A line also depends on its structure: bonds 0.02 Å shorter moved one molecule's Hf 4f by 0.22 eV.", "substrate": {"about": "Its own lines are of a hole in a supercell of 96 atoms of the bulk crystal, at the slab's calculated lattice. The scales' crystals have lattices of their own, so even a pure metal's line can differ a little from the one that sets its scale.", "binding_energy_eV": {"Ru 3d5/2": {"r²SCAN": 279.99, "RPBE": 280.0, "PBEsol": 279.99}}, "clean_face's_work_function_eV": {"r²SCAN": 5.05, "RPBE": 4.87, "PBEsol": 5.17}, "work_function_with_the_species_in_r²SCAN_eV": 6.04}, "lines": [{"line": "W 4f7/2", "atom": "W1", "which_is": "W in WF6, bonded to 6 F, and to Ru of the surface", "atoms_like_it_with_itself": 1, "bond_lengths_ang": {"F": [1.86, 1.88, 1.97, 1.99, 2.09, 2.14], "surface Ru": [2.42]}, "height_over_the_clean_face's_outermost_heavy_atom_ang": 2.3, "binding_energy_eV": {"r²SCAN": 34.04, "RPBE": 33.9, "PBEsol": 33.87}, "shifts": [{"from": "free WF6's W bonded to 6 F", "eV": {"r²SCAN": -6.78, "RPBE": -6.41, "PBEsol": -6.14}, "initial-state_part_in_r²SCAN_eV": -2.56, "final-state_part_in_r²SCAN_eV": -4.22}], "in_r²SCAN": {"bader_charge_without_and_with_the_hole_e": [2.71, 2.33], "species'_gain_of_bader_electrons_with_the_hole": 1.16, "correction_for_the_hole's_images_already_included_eV": 0.0}}, {"line": "F 1s", "atom": "F2", "which_is": "F in WF6, bonded to W, and to Ru of the surface", "atoms_like_it_with_itself": 1, "bond_lengths_ang": {"W": [2.14], "surface Ru": [2.22]}, "height_over_the_clean_face's_outermost_heavy_atom_ang": 2.1, "binding_energy_eV": {"r²SCAN": 683.06, "RPBE": 683.07, "PBEsol": 683.19}, "shifts": [{"from": "free WF6's F bonded to W", "eV": {"r²SCAN": -5.28, "RPBE": -5.2, "PBEsol": -4.98}, "initial-state_part_in_r²SCAN_eV": -2.18, "final-state_part_in_r²SCAN_eV": -3.1}], "in_r²SCAN": {"bader_charge_without_and_with_the_hole_e": [-0.67, -0.04], "species'_gain_of_bader_electrons_with_the_hole": 0.56, "correction_for_the_hole's_images_already_included_eV": -0.01}}, {"line": "F 1s", "atom": "F3", "which_is": "F in WF6, bonded to W, and to Ru of the surface", "atoms_like_it_with_itself": 3, "bond_lengths_ang": {"W": [1.99], "surface Ru": [2.25]}, "height_over_the_clean_face's_outermost_heavy_atom_ang": 2.2, "binding_energy_eV": {"r²SCAN": 684.07, "RPBE": 684.05, "PBEsol": 684.15}, "shifts": [{"from": "free WF6's F bonded to W", "eV": {"r²SCAN": -4.28, "RPBE": -4.22, "PBEsol": -4.01}, "initial-state_part_in_r²SCAN_eV": -1.38, "final-state_part_in_r²SCAN_eV": -2.9}], "in_r²SCAN": {"bader_charge_without_and_with_the_hole_e": [-0.66, -0.03], "species'_gain_of_bader_electrons_with_the_hole": 0.59, "range_of_the_like_atoms'_initial-state_shifts_from_this_one_eV": [-0.36, 0.21], "correction_for_the_hole's_images_already_included_eV": -0.01}}, {"line": "F 1s", "atom": "F4", "which_is": "F in WF6, bonded to W", "atoms_like_it_with_itself": 1, "bond_lengths_ang": {"W": [1.88]}, "height_over_the_clean_face's_outermost_heavy_atom_ang": 4.0, "binding_energy_eV": {"r²SCAN": 683.3, "RPBE": 683.41, "PBEsol": 683.46}, "shifts": [{"from": "free WF6's F bonded to W", "eV": {"r²SCAN": -5.04, "RPBE": -4.86, "PBEsol": -4.71}, "initial-state_part_in_r²SCAN_eV": -2.3, "final-state_part_in_r²SCAN_eV": -2.74}], "in_r²SCAN": {"bader_charge_without_and_with_the_hole_e": [-0.58, 0.03], "species'_gain_of_bader_electrons_with_the_hole": 0.84, "correction_for_the_hole's_images_already_included_eV": -0.1}}, {"line": "F 1s", "atom": "F5", "which_is": "F in WF6, bonded to W", "atoms_like_it_with_itself": 1, "bond_lengths_ang": {"W": [1.86]}, "height_over_the_clean_face's_outermost_heavy_atom_ang": 2.9, "binding_energy_eV": {"r²SCAN": 683.85, "RPBE": 683.89, "PBEsol": 683.94}, "shifts": [{"from": "free WF6's F bonded to W", "eV": {"r²SCAN": -4.5, "RPBE": -4.38, "PBEsol": -4.22}, "initial-state_part_in_r²SCAN_eV": -1.77, "final-state_part_in_r²SCAN_eV": -2.73}], "in_r²SCAN": {"bader_charge_without_and_with_the_hole_e": [-0.6, 0.02], "species'_gain_of_bader_electrons_with_the_hole": 0.7, "correction_for_the_hole's_images_already_included_eV": -0.03}}, {"line": "Ru 3d5/2", "atom": "Ru6", "which_is": "surface Ru bonded to 9 Ru, and to F of the species", "atoms_like_it_with_itself": 4, "bond_lengths_ang": {"Ru": "2.59 to 2.74", "species F": [2.25]}, "height_over_the_clean_face's_outermost_heavy_atom_ang": 0.0, "binding_energy_eV": {"r²SCAN": 279.78, "RPBE": 279.78, "PBEsol": 279.81}, "shifts": [{"from": "the substrate's own line", "eV": {"r²SCAN": -0.21, "RPBE": -0.22, "PBEsol": -0.18}, "initial-state_part_in_r²SCAN_eV": -0.14, "final-state_part_in_r²SCAN_eV": -0.07}], "in_r²SCAN": {"bader_charge_without_and_with_the_hole_e": [0.15, -0.14], "range_of_the_like_atoms'_initial-state_shifts_from_this_one_eV": [-0.01, 0.12], "correction_for_the_hole's_images_already_included_eV": 0.0}}, {"line": "Ru 3d5/2", "atom": "Ru7", "which_is": "surface Ru bonded to 9 Ru, and to W of the species", "atoms_like_it_with_itself": 1, "bond_lengths_ang": {"Ru": "2.57 to 2.76", "species W": [2.42]}, "height_over_the_clean_face's_outermost_heavy_atom_ang": -0.1, "binding_energy_eV": {"r²SCAN": 279.56, "RPBE": 279.56, "PBEsol": 279.55}, "shifts": [{"from": "the substrate's own line", "eV": {"r²SCAN": -0.44, "RPBE": -0.43, "PBEsol": -0.44}, "initial-state_part_in_r²SCAN_eV": -0.6, "final-state_part_in_r²SCAN_eV": 0.16}], "in_r²SCAN": {"bader_charge_without_and_with_the_hole_e": [-0.22, -0.5], "correction_for_the_hole's_images_already_included_eV": 0.0}}], "agreement_of_the_functionals": {"shifts_whose_sign_they_agree_on": 7, "shifts_whose_sign_they_disagree_on": 0, "their_mean_span": "0.27 eV, or 7% of the shifts' mean size"}, "clean_face's_top_atoms'_binding_energies_in_r²SCAN_eV": ["Ru bonded to 9 Ru, 0.0 Å deep: 279.65", "Ru bonded to 12 Ru, 2.0 Å deep: 280.16"], "structure": {"about": "In Å, with z along the outward normal. The atoms with lines are numbered, and the rest of the species and the slab's nearest atoms follow.", "cell_ang": [[10.788, 0.0, 0.0], [-5.394, 9.343, 0.0], [0.0, 0.0, 21.0]], "atoms": ["W1 0.00 0.00 0.00", "F2 1.61 -1.38 -0.23", "F3 -0.56 1.90 -0.09", "F4 0.03 -0.83 1.68", "F5 1.46 0.96 0.63", "Ru6 -0.81 2.42 -2.26", "Ru7 0.55 0.04 -2.35", "F -0.72 -1.94 -0.29", "F -1.97 0.06 -0.08", "Ru -0.83 -2.28 -2.33", "Ru -2.21 0.07 -2.28", "Ru 1.89 -2.22 -2.26", "Ru -0.82 0.85 -4.37", "Ru 0.54 -1.51 -4.41", "Ru -2.16 3.18 -4.34", "Ru 1.89 0.86 -4.41", "Ru 0.53 3.18 -4.35", "Ru -2.16 4.74 -2.31", "Ru 0.53 4.75 -2.31", "Ru 3.24 0.08 -2.32", "Ru 1.90 2.41 -2.32", "Ru -3.54 2.42 -2.31", "Ru 1.84 7.06 -2.32", "Ru -4.86 4.71 -2.31"]}, "run_times": ["the ground state of a slab in VASP, in PBEsol and then RPBE and then r²SCAN (71 atoms): 1,766 s on 16 vCPUs (AMD EPYC).", "a core hole of a slab in VASP, in PBEsol and then RPBE and then r²SCAN, 7 runs (71 atoms): 1,381 to 3,575 s each on 16 vCPUs (AMD EPYC, Intel Xeon)."]}